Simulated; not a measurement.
{"formula": "TlTaSe3", "space_group": "Pnma", "property": "lattice thermal conductivity", "of": {"temperature_K": 300}, "method": {"name": "harmonic phonons by finite displacements in r²SCAN+rVV10", "program": "Our DFT code for the forces and phonopy 4.13 for the interpolation, with our own scripts for the force constants and sums", "known_error": "In our tests of r²SCAN, 11 of 136 crystals with a measured structure had an imaginary mode, and in 7 crystals whose lowest mode was at 20i to 73i cm⁻¹, VASP's lay within 9 cm⁻¹ of it."}, "notes": ["The vibrations are calculated without spin–orbit coupling, which can shift them with such heavy atoms."], "caution": "Some of these results are doubtful; see the notes after them.", "values": {"conductivity_W_per_m_K": null}, "structure": {"cell": {"a": 9.546, "b": 3.633, "c": 14.813}, "sites": [["Tl", "4c", -0.0225, 0.25, 0.1714], ["Ta", "4c", 0.1627, 0.25, 0.5714], ["Se", "4c", 0.027, 0.25, 0.3996], ["Se", "4c", 0.1825, 0.25, -0.0009], ["Se", "4c", 0.257, 0.25, 0.7197]], "relaxed_in": "r²SCAN+rVV10", "starting_structure": "a calculated one from the Materials Project"}, "ground_state": {"method": "r²SCAN+rVV10", "program": "our DFT code", "energy_above_hull_meV_per_atom": 0, "magnetic_order": "none"}, "notes_on_the_results": {"notes": ["No conductivity was calculated, since the Boltzmann equation needs every phonon to be real.", "There are imaginary modes at 4 of the 8 wavevectors that were calculated. The lowest calculated mode is 27i cm⁻¹ at Γ. It has 82% of its kinetic energy on Ta and 17% on Se, and moves the atoms mostly along b. Ta moves furthest. So the crystal would distort at 0 K, unless zero-point motion prevents it. Heat can make such a structure stable, which harmonic phonons can't show.", "The remaining notes are on the crystal's structure and ground state.", "The ground state's band edges weren't searched for again with spin–orbit coupling, so its gap with that may be too wide.", "In r²SCAN+rVV10, a gap as narrow as this crystal's is often half the real one, or less."]}, "run_times": {"this_property": ["Our DFT code, r²SCAN+rVV10 single point, 83 runs: from 18 s (20 atoms, 128 k-points) to 5.3 min (40 atoms, 64 k-points) on 16 vCPUs, summing to 3.2 h.", "Our DFT code, r²SCAN DFPT permittivity and Born charges with their ground state (20 atoms, 84 k-points, 336-point k-mesh for the density and further k-points of its own for the field's response): 2.6 min on 16 vCPUs (AMD EPYC).", "phonopy, phonon spectrum and thermal properties from given force constants (20 atoms): 3 s on 4 vCPUs (AMD EPYC).", "phonopy, phonon density of states from given force constants (20 atoms): 2 s on 4 vCPUs (AMD EPYC).", "Together these used 53 vCPU-hours."]}}